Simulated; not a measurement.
{"formula": "Ge4TeSe3", "space_group": "R3m", "property": "Bader charges", "method": {"name": "r²SCAN+rVV10, with Bader's analysis of the density", "program": "our DFT code", "known_error": "In our tests on over 100 crystals, our DFT code's and VASP's mean charges of an element differed by 0.01 e in the median, and by about 0.3 e at most, in perchlorates, where our DFT code's match a calculation with all the electrons."}, "notes": ["Sites are numbered by element in the order of the structure's list, and are given only where an element's atoms differ by 0.05 e or more.", "A Bader charge is not an oxidation state: in a salt it's usually smaller, and in an alloy it also counts how the atoms share the space.", "Our own script averages the atoms' charges, and gives any maximum of the density on a bond between two like atoms of a non-metal or metalloid to those atoms.", "The values leave out spin–orbit coupling.", "The remaining notes are on the crystal's structure and ground state.", "The ground state's two gaps alone don't show whether spin–orbit coupling has inverted the bands.", "With spin–orbit coupling a gap in r²SCAN+rVV10 is usually too narrow, unless the bands are inverted, so it needn't be nearer the real one than the gap without."], "caution": "The crystal's structure or ground state is in some doubt; see the notes after the results.", "values": {"mean_charges_e": {"Ge": 0.61, "Te": -0.38, "Se": -0.68}, "charges_of_unlike_sites_e": {"Ge1": 0.69, "Ge2": 0.58}, "mean_basin_volumes_Å3": {"Ge": 19.8, "Te": 31.6, "Se": 28.2}}, "structure": {"cell": {"a": 7.955, "c": 10.702}, "sites": [["Ge", "3a", 0, 0, 0], ["Ge", "9b", 0.1599, 0.8401, 0.3338], ["Te", "3a", 0, 0, 0.5296], ["Se", "9b", 0.1672, 0.8328, 0.8763]], "relaxed_in": "r²SCAN+rVV10", "starting_structure": "an ordered model of a disordered alloy, made by putting other elements into a structure from the Materials Project or the Crystallography Open Database and relaxing it with the learned potential PET-OMat"}, "ground_state": {"method": "r²SCAN+rVV10", "program": "our DFT code", "energy_above_hull_meV_per_atom": 65, "magnetic_order": "none"}, "notes_on_the_results": {"notes": ["The remaining notes are on the crystal's structure and ground state.", "In r²SCAN+rVV10, a gap as narrow as this crystal's is often half the real one, or less."]}, "run_times": {"this_property": ["Our DFT code, r²SCAN+rVV10 single point with Bader charges (8 atoms, 200 k-points): 21 s on 4 vCPUs (AMD EPYC)."]}}